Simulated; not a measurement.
{"formula": "PbCu(SO4)(OH)2", "space_group": "P2_1/m", "property": "magnetic ground state among collinear orders", "method": {"name": "r²SCAN+rVV10", "program": "dft", "known_error": "On insulators without a U in our tests, it told rightly whether a magnet has a net moment or is an antiferromagnet in 124 of 135, missed measured ordered moments by 0.4 μB on average, and gave an order to 9 of 22 that really have none. Its competing phases and elements may have used one too. Put on one zero, their energies agreed within 0.13 meV per atom in nine of ten, but about one magnetic run in fifty ended in another state."}, "notes": ["The moments are spins alone, and a site's is that within a sphere whose radius is about 0.4 of its atom's shortest bond.", "A label such as O2 counts that element's sites, in the structure's order.", "The values with spin–orbit coupling rest on a further run, with no atom moved and the spins started along c. All the others leave it out.", "r²SCAN binds monovalent Cu in oxides too weakly against divalent Cu and the metal, by about 0.1 eV for each Cu atom in our test against measurement. So it makes Cu₂O unstable against CuO and Cu, though the real one is stable.", "Without a U, the gap in r²SCAN+rVV10 of a compound with moments on an open d shell can be several times too narrow."], "caution": "Some of these results are doubtful; see the notes after them.", "values": {"magnetic_order": "ferromagnetic", "kind_of_order_is_decided_in_this_method": false, "net_moment_μB_per_formula_unit": 1.0, "magnetisation_T": 0.095, "site_moments_μB": {"Cu": 0.69, "O2": 0.07, "O4": 0.07}, "with_spin_orbit": {"sizes_of_spin_moments_μB": {"Cu": 0.69}, "net_spin_moment_μB_per_formula_unit": 1.0}, "without_it_on_the_same_k_points": {"sizes_of_spin_moments_μB": {"Cu": 0.69}, "net_spin_moment_μB_per_formula_unit": 1.0}, "list_of_orders": [{"order": "spins opposed in none of the Cu–Cu pairs at 2.79 Å, all at 4.63 Å and none at 9.68 Å", "energy_meV_per_magnetic_atom": -0.6}, {"order": "spins opposed in none of the Cu–Cu pairs at 2.79 Å, all at 4.63 Å and all at 9.68 Å", "energy_meV_per_magnetic_atom": -0.6}, {"order": "spins opposed in half of the Cu–Cu pairs at 2.79 Å, all at 4.63 Å and none at 9.68 Å", "energy_meV_per_magnetic_atom": -0.4}, {"order": "spins opposed in half of the Cu–Cu pairs at 2.79 Å, all at 4.63 Å and all at 9.68 Å", "energy_meV_per_magnetic_atom": -0.3}, {"order": "parallel spins", "energy_meV_per_magnetic_atom": 0}, {"order": "spins opposed in all of the Cu–Cu pairs at 2.79 Å, all at 4.63 Å and none at 9.68 Å", "energy_meV_per_magnetic_atom": 11.6}]}, "measured": ["The measured magnetic order is antiferromagnetic, a spin spiral, by neutron diffraction, at low temperature (quoted by Mack et al., Scientific Reports, 2017).", "A real order can be non-collinear, or repeat over a longer distance than any of the few arrangements that are calculated.", "Measured on PbCuSO4(OH)2 (phase not stated): ordered moment 0.5 μB (single crystal, for Cu, 1.7 K, approximate; incommensurate helical structure, neutron diffraction)."], "structure": {"cell": {"a": 4.628, "b": 5.59, "c": 9.799, "beta": 105.2}, "sites": [["Pb", "2e", 0.0129, 0.25, 0.3434], ["Cu", "2a", 0, 0, 0], ["H", "2e", 0.2464, 0.25, 0.8635], ["H", "2e", 0.6042, 0.25, 0.0555], ["S", "2e", 0.5418, 0.25, 0.6681], ["O", "2e", 0.2191, 0.25, 0.6667], ["O", "2e", 0.2548, 0.25, 0.9639], ["O", "2e", 0.5743, 0.25, 0.5229], ["O", "2e", 0.8268, 0.25, 0.095], ["O", "4f", 0.3179, 0.5325, 0.2534]], "relaxed_in": "r²SCAN+rVV10", "starting_structure": "a measured one from the Crystallography Open Database"}, "ground_state": {"method": "r²SCAN+rVV10", "program": "dft", "energy_above_hull_meV_per_atom": 10}, "notes_on_the_results": {"notes": ["By their coarse meshes of k-points, the list's energies can be several meV off.", "The magnetic order is undecided, since the lowest states are too close to rank with confidence. One of them has opposed spins and no net moment, and the values are for another.", "No state is clearly lower than this one, of those found from 13 collinear starts. The list's distances and energies, per Cu, are from rougher runs with fewer k-points, on the structure relaxed from parallel spins. With the two compared states relaxed and with the full k-points, the best other state lies 0.7 meV per Cu lower. That is so slight that parallel spins are shown by convention. The gap depends on the order: in r²SCAN+rVV10 and on the same k-points, another state, with opposed spins and no net moment, has a gap that is 0.50 eV wider. The list leaves out further states, from 0.0 up.", "By our own fit to the orders' energies, the couplings compete. So a non-collinear order, which this search leaves out, may be lower."]}}